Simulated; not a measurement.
{"formula": "Ti4AuC2S", "space_group": "P-6m2", "property": "Mössbauer parameters", "of": {"nucleus": "197Au"}, "method": {"name": "r²SCAN", "program": "dft", "known_error": "Those of linear gold(I) were 11 to 38% too small, and those of square-planar gold(III) up to 1.9 mm/s off, most of all where the measured one is near zero. These runs use the DFT code's usual PAW data, as the ground state did."}, "notes": ["The hyperfine field rests on the calculated magnetic order, leaves out its orbital and dipolar parts, which can be as large, and isn't given as a value. It has hardly been tested at this nucleus, and may be several times off.", "Spin–orbit coupling is left out, which can move the gradients at and beside Au. In our tests it moved some heavy elements' by next to nothing, and Bi's in Bi₂Se₃ by over half.", "The gradients are those of the magnetic state, whose order, uneven filling of the orbitals or slight distortion can give a site a gradient or an asymmetry that the structure's symmetry forbids.", "The line was fitted to shifts from −1.47 to +2.45 mm/s, so one outside that range may be further off."], "caution": "The crystal's structure or ground state is in some doubt; see the notes after the results.", "structure": {"cell": {"a": 3.136, "c": 12.384}, "sites": [["Ti", "2g", 0, 0, 0.3626], ["Ti", "2h", "1/3", "2/3", 0.1787], ["Au", "1a", 0, 0, 0], ["C", "2i", "2/3", "1/3", 0.2687], ["S", "1d", "1/3", "2/3", 0.5]], "relaxed_in": "r²SCAN", "starting_structure": "a calculated one from the Open Quantum Materials Database"}, "values": {"sites": {"Au": {"isomer_shift_mm_per_s": null, "quadrupole_splitting_mm_per_s": -3.2, "Vzz_1e21_V_per_m2": -30.1, "asymmetry": 0, "Vzz_axis": "along c", "contact_hyperfine_field_T": null}}}, "ground_state": {"method": "r²SCAN", "program": "dft", "energy_above_hull_meV_per_atom": 24, "magnetic_order": "ferromagnetic", "kind_of_order_is_decided_in_this_method": false}, "notes_on_the_results": {"notes": ["The parameters are for atoms at rest. Velocities are for the γ ray of 77.3 keV. The splitting has the sign of eQVzz, for the ground level's tabulated quadrupole moment Q of +547 mb (Stone, IAEA, INDC(NDS)-0833, 2021).", "At Au the isomer shift comes out as +4.72 mm/s.", "At Au the calculation gives a contact hyperfine field of −7.8 T, counted as positive along the crystal's net spin moment.", "By Löwdin's projections in the DFT code, Au's d orbitals hold 9.63 electrons, and dxy + dx²−y² − (dxz + dyz)/2 − dz² is +0.06, with z along the axis of Vzz. These counts move charge from anions to cations, so they compare only between sites with like neighbours, and to about 0.03 electron. A positive imbalance makes Vzz more positive, but uneven p orbitals, which aren't counted, often outweigh it.", "The isomer shift is against a source in Pt, from the density at the nucleus by a straight line that is fitted to the measured shifts of 12 sites. It misses those by nearly a fifth of their range, so the shift isn't given as a value.", "The remaining notes are on the crystal's structure and ground state.", "The magnetic order is undecided, since the lowest states are too close to rank with confidence. DFT often gives a metal weak moments that the real one lacks, so this one's may not be real."]}, "run_times": {"this_property": ["r²SCAN single point with electric field gradients (8 atoms, 4,732 k-points, spin-polarised): 7.7 min on 4 vCPUs (Intel Xeon).", "r²SCAN single point with electric field gradients on a coarser k-mesh as a check (8 atoms, 2,400 k-points, spin-polarised): 5.5 min on 4 vCPUs (Intel Xeon).", "r²SCAN single point (8 atoms, 1,024 k-points, spin-polarised): 90 s on 4 vCPUs (AMD EPYC).", "Together these used 59 vCPU-minutes."]}}